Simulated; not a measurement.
{"formula": "C2H6FeO6", "space_group": "P2_1/c", "property": "effective masses", "method": {"name": "r²SCAN+U+rVV10 without spin–orbit coupling or phonons, as the bare bands' conductivity masses, averaged over each edge's carriers at 300 K", "program": "The DFT code and BoltzTraP2 26.3.1"}, "notes": ["A carrier's mass is the harmonic mean over directions.", "The distance to the next band is the least at one k-point, among the states within 0.1 eV of the edge.", "The moments are held in their order, which a real crystal may have lost at 300 K. Another order, even of nearly the same energy, can halve or double a heavy mass.", "Values are capped at 50 mₑ. A heavier mass is only rough, and the interpolation's noise can make it far too light.", "These masses can depend strongly on the U, and with the same U two codes differed by a quarter in one of our tests. Real carriers in such a crystal may hop as small polarons, which are left out.", "Coordinates of k are in the reciprocal axes of the conventional cell.", "The remaining notes are on the crystal's structure and ground state.", "In our tests on oxides, the gap in r²SCAN with a U missed measured ones by 0.5 eV on average, and was about as often too wide as too narrow.", "r²SCAN+U+rVV10 can choose the wrong magnetic order, or give one to a crystal that really has none."], "caution": "Some of these results are doubtful; see the notes after them.", "structure": {"cell": {"a": 8.694, "b": 6.988, "c": 9.36, "beta": 97.47}, "sites": [["Fe", "2a", 0, 0, 0], ["Fe", "2d", 0.5, 0, 0.5], ["H", "4e", 0.0396, 0.1486, 0.2765], ["H", "4e", 0.1658, 0.0423, 0.6221], ["H", "4e", 0.2057, 0.0972, 0.2328], ["H", "4e", 0.2623, 0.6224, 0.4491], ["H", "4e", 0.293, 0.0977, 0.9786], ["H", "4e", 0.4101, 0.7458, 0.7449], ["C", "4e", 0.1678, 0.6002, 0.0724], ["C", "4e", 0.4748, 0.2003, 0.2113], ["O", "4e", 0.0576, 0.7123, 0.0875], ["O", "4e", 0.0965, 0.1172, 0.1947], ["O", "4e", 0.2232, 0.007, 0.9229], ["O", "4e", 0.2805, 0.6411, 0.0053], ["O", "4e", 0.4056, 0.0906, 0.2875], ["O", "4e", 0.4189, 0.2469, 0.5861]], "relaxed_in": "r²SCAN+U+rVV10 (U = 2.5 eV on Fe)", "starting_structure": "a calculated one from the Materials Project"}, "values": {"electron_mass_mₑ": 12, "electron_masses_by_direction_mₑ": {"along c": 8.0, "along b": 8.7, "normal to the bc plane": "over 50"}, "electron_density_of_states_mass_mₑ": 8.6, "effective_density_of_conduction_states_at_300_K_per_cm3": 6.3e+20, "conduction_bottom_at": "zone-boundary point k = (0.5, 0.5, 0)", "distance_to_the_next_conduction_band_of_its_spin_eV": 0.11, "hole_mass_mₑ": "over 50", "hole_masses_by_direction_mₑ": {"at 2° from a": "over 50", "along b": "over 50", "at 2° from the normal to the ab plane": "over 50"}, "hole_density_of_states_mass_mₑ": 26, "effective_density_of_valence_states_at_300_K_per_cm3": 3.2e+21, "valence_top_at": "zone-boundary point k = (0.5, 0.5, −0.5)", "distance_to_the_next_valence_band_of_its_spin_eV": 0.12}, "ground_state": {"method": "r²SCAN+U+rVV10", "program": "dft", "energy_above_hull_meV_per_atom": 84, "magnetic_order": "antiferromagnetic"}, "notes_on_the_results": {"notes": ["Electrons, whose edge lies at the zone-boundary point k = (0.5, 0.5, 0): 8.04 mₑ along c, 8.68 along b and 130 normal to the bc plane, with a harmonic mean of 12.1. Their density-of-states mass, with all bands and valleys, is 8.59 mₑ. At the edge's own wavevector, the next band of its spin lies 0.24 eV higher. Among the states within 0.1 eV of the edge, that vertical distance falls to about 0.11 eV.", "The valence band comes within 0.02 eV of its top at the zone-boundary point k = (0.5, 0.5, 0) too.", "Holes, whose edge lies at the zone-boundary point k = (0.5, 0.5, −0.5): 4400 mₑ at 2° from a, 11000 along b and 15000 at 2° from the normal to the ab plane, with a harmonic mean of 7800. Their band comes within 0.02 eV of that edge at the zone-boundary point k = (0.5, 0.5, 0), where the gap counts as direct. Their density-of-states mass, with all bands and valleys, is 25.6 mₑ. At the edge's own wavevector, the next band of its spin lies 0.14 eV lower. Among the states within 0.1 eV of the edge, that vertical distance falls to about 0.12 eV."], "on_the_method": {"known_error": "We have no test on magnets or on bands as narrow as its electrons' and holes', whose masses depend strongly on the functional and the U, and whose real carriers often hop as small polarons."}}, "run_times": {"this_property": ["r²SCAN+U+rVV10 single point with band energies, 4 runs (60 atoms, 72 k-points, spin-polarised): from 79 s (bands at 46 k-points) to 4.7 min (bands at 320 k-points) on 16 vCPUs (AMD EPYC), summing to 12 min.", "BoltzTraP2, band interpolation and Boltzmann transport (60 atoms, 12 bands, 203 irreducible k-points): 4 s on 4 vCPUs (AMD EPYC).", "Together these used 3.2 vCPU-hours."]}}